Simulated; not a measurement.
{"formula": "Ti3AlC2", "space_group": "P6_3/mmc", "property": "relaxed structure and ground state", "method": {"name": "optB88-vdW", "program": "VASP 6.6.1", "in_general": "The crystal is relaxed with density functional theory in VASP, a plane-wave PAW code, using optB88-vdW, a nonlocal van der Waals functional, with spin. DFT starts from a learned potential's guess (PET-MAD or PET-OMat) where that lies near the starting structure, and from the starting structure too where the guess goes far. A few collinear magnetic orders are tried wherever a moment survives, and the relaxation keeps the starting symmetry unless such an order lowers it. All this is at 0 K, for perfectly ordered crystals, without zero-point energy, spin–orbit coupling or a Hubbard U. VASP gives the energies, forces and stresses, and our own optimiser moves the atoms and the cell, with the stress corrected for the finite cutoff."}, "values": {"volume_Å3_per_atom": 12.74, "density_g_per_cm3": 4.23, "formation_energy_eV_per_atom": -0.851, "band_gap_eV": 0.0, "magnetic_order": "none"}, "structure": {"cell": {"a": 3.08, "c": 18.605}, "sites": [["Ti", "2a", 0, 0, 0], ["Ti", "4f", "1/3", "2/3", 0.1272], ["Al", "2b", 0, 0, 0.25], ["C", "4f", "1/3", "2/3", 0.5695]], "relaxed_in": "optB88-vdW", "starting_structure": "a calculated one from the Materials Project", "before_relaxation": {"space_group": "P6_3/mmc", "cell": {"a": 3.072, "c": 18.624}, "sites": [["Ti", "2a", 0, 0, 0], ["Ti", "4f", "1/3", "2/3", 0.1274], ["Al", "2b", 0, 0, 0.25], ["C", "4f", "1/3", "2/3", 0.5695]]}}, "notes_on_the_results": {"notes": ["Relaxed Ti₃AlC₂: space group P6_3/mmc, 12 atoms in the primitive cell, 12.74 Å³ per atom, 4.23 g/cm³", "Neighbours: Ti1 has 6 C at 2.20 Å and 12 Ti (6 at 2.96 and 6 at 3.08 Å) [TiC₆ octahedron]. Ti2 has 3 C at 2.08 Å, 3 Al at 2.89 Å and 9 Ti (3 at 2.96 and 6 at 3.08 Å). Al has 6 Ti at 2.89 Å and 6 Al at 3.08 Å [anticuboctahedron]. C has 6 Ti (3 at 2.08 and 3 at 2.20 Å) [CTi₆ octahedron, angles 88 to 96°].", "Formation energy: −0.851 eV per atom, from hcp Ti (space group P6_3/mmc), fcc Al (space group Fm-3m) and graphite (space group P6_3/mmc).", "Magnetism: no moments. No lower state came from starting with parallel spins.", "Band gap (optB88-vdW): none, so it is a metal. Its electrons could fill whole bands, but these overlap the next by at least 1.56 eV. The density of states at the Fermi level, averaged over about 0.1 eV, is 0.30 per eV per atom."]}, "run_times": {"this_calculation": ["VASP, optB88-vdW single point, 4 runs (12 atoms): from 42 s (200 k-points, light settings) to 2.1 min (507 k-points) on 16 vCPUs, summing to 5.5 min.", "The learned potential PET-OMat, finite-difference Hessian to precondition DFT's relaxation (12 atoms): 11 s on 4 vCPUs (AMD EPYC).", "VASP, optB88-vdW relaxation (12 atoms, 200 k-points, 4 steps): 4.7 min on 16 vCPUs (AMD EPYC).", "VASP, optB88-vdW single point with band energies (12 atoms, 507 k-points, bands at 90 k-points): 3.9 min on 16 vCPUs (AMD EPYC).", "Together these used 3.8 vCPU-hours."]}}